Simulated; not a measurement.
{"formula": "Cu2CoSnS4", "space_group": "I-42m", "property": "the optical frequencies, with the atoms that move in each", "method": {"name": "lattice dynamics at Γ, starting from the crystal as relaxed in HSEsol", "program": "our DFT code", "run_in": "HSEsol", "as_run": ["Our DFT code calculated the vibrations at Γ by perturbation theory in HSEsol, for the relaxed crystal, in its magnetic order and averaged over that order's domains. The force constants come from a coarser k-mesh than usual, on which soft polar vibrations come out too soft."], "in_general": "The harmonic frequencies at the zone centre of the primitive cell are calculated in the ground state's own method and magnetic order, for a metal or an insulator. They leave out the longitudinal shift, anharmonicity and the rest of the zone, so they can't show that a crystal is stable. Against 15 or more crystals' measurements, r²SCAN's and HSE06's highest frequency was typically 2 or 3% off, more if soft. Our DFT code gives the force constants, or VASP the forces on displaced atoms, from which our own scripts take them. The scripts impose the crystal's symmetry and the acoustic sum rule, and find the modes."}, "notes": ["Our DFT code calculated the vibrations at Γ by perturbation theory in HSEsol, for the relaxed crystal, in its magnetic order and averaged over that order's domains. The force constants come from a coarser k-mesh than usual, on which soft polar vibrations come out too soft."], "values": {"lowest_optical_vibration_at_Γ_in_cm⁻¹": 83, "highest_vibration_at_Γ_without_the_longitudinal_shift_in_cm⁻¹": 366}, "structure": {"cell": {"a": 5.352, "c": 10.718}, "sites": [["Cu", "4d", 0, 0.5, 0.25], ["Co", "2a", 0, 0, 0], ["Sn", "2b", 0, 0, 0.5], ["S", "8i", 0.2407, 0.2407, 0.1304]], "relaxed_in": "HSEsol", "starting_structure": "a measured one from the Crystallography Open Database"}, "notes_on_the_results": {"notes": ["Optical vibrations at Γ in cm⁻¹, each with the element that has the largest share of its kinetic energy: 83 (×2, 48% Cu), 89 (90% Cu), 110 (×2, 67% Cu), 113 (44% Sn), 161 (69% Cu), 177 (×2, 39% Co), 261 (×2, 74% S), 283 (100% S), 308 (100% S), 313 (90% S), 317 (×2, 75% S), 332 (59% S), 337 (100% S), 353 (×2, 82% S), 366 (85% S). In a polar crystal these are the transverse frequencies.", "Each element's frequency in cm⁻¹, if one of its atoms moved in every primitive cell, all in step, with the other atoms held, as a root mean square over sites and directions: Cu 138, Co 206, Sn 177 and S 293. The root mean square of all the frequencies at Γ, with the three acoustic ones as zero, is 238 cm⁻¹."]}, "run_times": {"this_calculation": ["Our DFT code, HSEsol DFPT Γ-point phonons with their ground state (16 atoms, 15 k-points, spin-polarised): 5.6 h on 32 vCPUs (Intel Xeon)."]}}